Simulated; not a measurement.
{"material": "amorphous SiO₂/largely crystalline HfO₂ with an oxide layer of Sm", "family": "dipole layers between amorphous silica and largely crystalline hafnia", "design": {"dopant": "Sm", "codopant": null, "share": 50}, "added_cations_1e14_per_cm2": {"Sm": 7.26}, "method": "Learned potentials made this structure. NEP89 quenched the two films, and PET-MAD relaxed them, and then, with every mass set to 25 u, melted the middle of the stack at 5000 K, held it at 3200 K for 4.5 ps, cooled it to 1400 K in 9 ps and then to 100 K, and relaxed it. r²SCAN in our DFT code at 500 eV (PAW, Γ point, dipole correction) then relaxed it for up to 12 steps, towards 0.12 eV/Å. Atoms tagged 0 stayed where the potentials put them, and those tagged 2 moved as one body. The undoped stacks' and crystalline oxides' values were calculated beforehand in our DFT code, with the same PAW files. A threshold shift is the vacuum step of a blank, which is the same stack with a layer of HfO₂, less this stack's. The learned potential is poor for open 4f shells, so it melted Y in place of Sm, and only the DFT relaxation tells the two apart. There Sm is trivalent, with its 4f electrons held in the core, so their levels are left out of the gap.", "check_against_measurements": "This method missed its check: for six elements, differences between mean shifts were 0.32 V off, where 0.25 was allowed and predicting no change gives 0.44. That supports a large change's direction, and not its size. The other quantities are unchecked. No measured shift was compared for Sm.", "limits": "There is no silicon channel, gate metal or fixed charge, and the layer was put at the interface by hand. The potentials have no explicit long-range electrostatics. PET-MAD's energies favour large dipoles more than r²SCAN's do, so it probably exaggerates differences between layers. The slab's free faces can set its gap. The melt's height is fixed by an assumed volume for each oxide, which the added thickness mostly repeats.", "note": "This is one small glass. Its step scatters from glass to glass by 0.6 to 1.2 V, depending on the layer, so only the mean of many is a prediction. A state's shares are as our DFT code divides it among the atoms, and another division would give other shares.", "caution": "Some of these results are doubtful; see the notes after them.", "zero_of_the_shifts": "The blank only adds HfO₂ to HfO₂, which should shift nothing, yet its vacuum step lies 0.26 ± 0.05 V from that of the stack with no layer, for an unknown cause. So the zero of these shifts is unsure by about that much, and those from the blank were mostly more negative than the measured ones.", "threshold_shift_of_all_cells_V": {"mean": -0.612, "standard_error": 0.08, "cells": 127, "mean_from_the_stack_with_no_layer": -0.344}, "r2SCAN": {"vacuum_step_hafnia_less_silica_eV": -1.323, "slab_gap_eV": 4.341, "highest_filled_state_shares": {"O": 0.94, "Si": 0.0, "Hf": 0.02, "Sm": 0.03}, "lowest_empty_state_shares": {"O": 0.4, "Si": 0.0, "Hf": 0.6, "Sm": 0.0}, "threshold_shift_V": 0.047, "largest_force_left_eV_per_angstrom": 0.278, "dopants": {"Sm": {"effective_coordination_number": 5.39, "oxygen_bond_angstrom": 2.338, "share_of_its_oxygens_on_Si": 0.42, "share_of_its_oxygens_on_Hf": 0.74}}, "Si_O_Si_bridges": 41, "oxygens_on_one_Si": 14, "O_O_bonds": 0}, "structure_from_the_learned_potentials": {"cell_angstrom": [10.5, 10.5, 30.0], "elements": "O O O O O O Si O Si Si Si O O O O O Si Si Si O O O O O O Si Si Si O O O Si O O O O Si O O O O Si O O O O Si Si O O Si Si O O Si O O O O O Si Si Si Si O O O Si O O O Si O O Hf O O Hf Hf Hf O O O Hf O O O O Hf O O O Hf O O Hf O O O O Hf O Hf O O Hf O O O O O O Hf Hf Hf O Hf Hf O O O Hf Hf O Hf O O O Hf O Hf O O O O O O O O Hf Hf O O Hf O Sm O O Sm Sm Sm O Sm O Sm O O O O Sm Sm O O O", "tags": "01000110010010111010110110011101111010000110111101110000110000011010101022221112112112212212212122211122122221112211111112221112121121212122221111111111111111111111", "positions_angstrom": [[2.609, 7.785, 8.53], [8.601, 9.123, 14.169], [5.663, 5.964, 8.746], [4.306, 8.141, 6.581], [8.296, 1.01, 6.418], [6.799, 8.481, 12.311], [0.952, 6.1, 16.256], [8.242, 5.737, 7.741], [5.286, 4.387, 8.68], [9.838, 2.362, 11.81], [10.488, 8.053, 6.695], [6.395, 3.799, 7.671], [3.615, 2.78, 12.016], [2.153, 3.563, 5.961], [5.025, 3.928, 10.22], [1.139, 9.64, 9.879], [3.619, 4.111, 11.046], [8.825, 5.439, 6.255], [1.279, 8.099, 9.382], [3.838, 4.085, 8.018], [5.055, 0.861, 10.686], [3.529, 5.569, 11.792], [0.274, 1.742, 6.251], [8.238, 2.677, 12.056], [3.41, 8.933, 14.911], [6.728, 1.001, 6.748], [0.624, 3.317, 6.495], [2.884, 9.401, 13.437], [7.594, 7.109, 10.041], [9.972, 0.895, 11.073], [6.477, 1.127, 8.376], [5.905, 0.102, 9.516], [9.227, 10.275, 18.79], [7.15, 9.765, 10.13], [5.822, 1.83, 13.041], [6.797, 8.0, 7.765], [1.045, 3.278, 9.561], [1.538, 8.068, 6.177], [9.853, 0.628, 8.446], [2.889, 5.972, 6.506], [6.051, 10.086, 6.324], [2.376, 6.753, 11.968], [1.446, 1.7, 9.54], [4.785, 4.361, 5.601], [3.658, 0.289, 12.934], [2.298, 4.11, 10.124], [4.525, 1.409, 12.109], [0.329, 0.525, 9.738], [9.567, 6.902, 5.957], [10.368, 3.441, 10.694], [7.754, 8.471, 10.956], [7.031, 8.788, 13.888], [9.976, 4.324, 5.926], [4.895, 9.647, 8.646], [7.15, 6.618, 8.558], [6.222, 2.207, 5.764], [1.281, 6.367, 13.04], [1.459, 7.125, 10.65], [7.487, 4.775, 5.492], [0.604, 3.731, 8.05], [3.409, 4.463, 6.484], [5.507, 8.925, 7.327], [6.265, 3.812, 6.05], [7.145, 2.867, 13.235], [3.124, 8.186, 12.367], [0.049, 7.833, 8.347], [0.069, 2.247, 13.256], [2.859, 7.511, 6.946], [0.456, 7.344, 15.352], [9.984, 9.557, 6.346], [9.27, 8.506, 11.427], [9.77, 0.587, 6.839], [8.884, 3.674, 22.494], [1.891, 8.925, 22.501], [7.134, 10.338, 22.979], [3.634, 1.279, 24.508], [1.914, 4.948, 18.888], [5.233, 8.755, 16.118], [2.058, 3.57, 20.338], [5.386, 2.426, 24.082], [4.403, 3.046, 15.318], [3.502, 7.773, 19.751], [3.64, 8.97, 24.459], [0.22, 1.175, 17.91], [6.745, 8.28, 17.277], [1.887, 6.203, 22.691], [7.137, 6.529, 24.503], [8.871, 7.396, 18.912], [7.136, 5.088, 22.978], [1.887, 3.675, 22.497], [1.299, 1.969, 19.505], [5.389, 3.672, 22.495], [3.635, 10.338, 22.982], [4.294, 7.018, 16.824], [8.886, 8.923, 22.497], [7.084, 6.579, 18.252], [0.138, 6.529, 24.506], [5.385, 0.951, 22.694], [7.136, 1.28, 24.504], [10.479, 10.318, 16.345], [10.446, 5.986, 18.998], [10.203, 5.342, 16.98], [8.885, 2.426, 24.079], [3.637, 3.721, 24.453], [3.877, 2.657, 19.806], [1.888, 7.674, 24.083], [1.886, 0.953, 22.693], [0.136, 1.281, 24.506], [3.638, 6.527, 24.504], [1.556, 6.994, 17.576], [8.549, 4.933, 18.807], [5.24, 5.153, 18.695], [0.136, 10.34, 22.982], [3.636, 5.088, 22.977], [9.121, 8.947, 20.25], [6.801, 2.01, 17.029], [5.362, 3.948, 20.335], [3.507, 6.229, 18.531], [7.131, 4.9, 20.929], [9.144, 2.403, 18.7], [6.869, 2.499, 20.15], [5.387, 7.675, 24.079], [1.886, 2.426, 24.081], [0.135, 8.971, 24.457], [5.316, 8.96, 20.377], [1.788, 9.878, 18.486], [3.534, 10.14, 20.855], [8.886, 0.95, 22.691], [1.868, 9.002, 20.336], [5.384, 8.923, 22.494], [5.691, 1.509, 15.478], [7.258, 9.874, 20.766], [5.387, 6.2, 22.689], [5.354, 10.277, 18.935], [7.134, 8.972, 24.454], [2.116, 1.646, 16.977], [7.136, 3.722, 24.455], [6.232, 7.349, 19.853], [0.133, 3.722, 24.452], [0.136, 5.09, 22.979], [8.887, 7.675, 24.082], [8.887, 6.202, 22.691], [0.196, 10.059, 20.92], [8.597, 3.615, 20.335], [0.455, 7.541, 20.232], [3.468, 0.901, 18.572], [6.194, 7.555, 14.644], [4.604, 0.211, 16.544], [7.287, 0.815, 18.835], [10.366, 8.005, 13.21], [9.595, 0.797, 14.663], [6.624, 4.333, 13.572], [5.519, 5.373, 15.098], [3.635, 4.965, 20.892], [1.594, 8.988, 16.325], [10.218, 2.382, 16.191], [7.011, 5.296, 16.545], [0.028, 4.617, 20.65], [7.712, 2.15, 14.614], [8.514, 3.643, 16.861], [2.091, 2.949, 15.341], [6.219, 10.024, 14.653], [1.278, 9.667, 13.717], [2.033, 5.032, 15.73]]}, "structure_after_r2SCAN": {"cell_angstrom": [10.5, 10.5, 30.0], "elements": "O O O O O O Si O Si Si Si O O O O O Si Si Si O O O O O O Si Si Si O O O Si O O O O Si O O O O Si O O O O Si Si O O Si Si O O Si O O O O O Si Si Si Si O O O Si O O O Si O O Hf O O Hf Hf Hf O O O Hf O O O O Hf O O O Hf O O Hf O O O O Hf O Hf O O Hf O O O O O O Hf Hf Hf O Hf Hf O O O Hf Hf O Hf O O O Hf O Hf O O O O O O O O Hf Hf O O Hf O Sm O O Sm Sm Sm O Sm O Sm O O O O Sm Sm O O O", "tags": "01000110010010111010110110011101111010000110111101110000110000011010101022221112112112212212212122211122122221112211111112221112121121212122221111111111111111111111", "positions_angstrom": [[2.609, 7.785, 8.53], [8.606, 8.648, 14.067], [5.663, 5.964, 8.746], [4.306, 8.141, 6.581], [8.296, 1.01, 6.418], [6.753, 8.39, 12.231], [1.099, 5.865, 16.103], [8.242, 5.737, 7.741], [5.286, 4.387, 8.68], [9.866, 2.379, 11.757], [10.488, 8.053, 6.695], [6.395, 3.799, 7.671], [3.611, 2.735, 11.995], [2.153, 3.563, 5.961], [5.075, 3.817, 10.179], [1.153, 9.63, 9.876], [3.675, 4.04, 10.993], [8.825, 5.439, 6.255], [1.274, 8.094, 9.378], [3.838, 4.085, 8.018], [4.972, 0.854, 10.596], [3.703, 5.548, 11.615], [0.274, 1.742, 6.251], [8.268, 2.689, 11.979], [3.495, 8.768, 14.748], [6.728, 1.001, 6.748], [0.624, 3.317, 6.495], [2.927, 9.276, 13.323], [7.61, 7.095, 10.025], [9.98, 0.892, 11.062], [6.477, 1.127, 8.376], [5.893, 0.103, 9.496], [9.159, 9.978, 18.55], [7.126, 9.78, 10.123], [5.858, 1.688, 12.896], [6.797, 8.0, 7.765], [1.068, 3.26, 9.541], [1.538, 8.068, 6.177], [9.853, 0.628, 8.446], [2.889, 5.972, 6.506], [6.051, 10.086, 6.324], [2.485, 6.634, 11.843], [1.455, 1.681, 9.527], [4.785, 4.361, 5.601], [3.643, 0.217, 12.86], [2.332, 4.072, 10.107], [4.497, 1.347, 12.042], [0.334, 0.509, 9.73], [9.567, 6.902, 5.957], [10.384, 3.456, 10.648], [7.733, 8.475, 10.914], [7.007, 8.531, 13.834], [9.976, 4.324, 5.926], [4.895, 9.647, 8.646], [7.15, 6.618, 8.558], [6.222, 2.207, 5.764], [1.483, 6.041, 12.902], [1.402, 7.099, 10.65], [7.487, 4.775, 5.492], [0.604, 3.731, 8.05], [3.409, 4.463, 6.484], [5.507, 8.925, 7.327], [6.265, 3.812, 6.05], [7.117, 2.814, 13.115], [3.162, 8.098, 12.215], [0.049, 7.833, 8.347], [0.153, 2.249, 13.169], [2.859, 7.511, 6.946], [0.57, 7.059, 15.151], [9.984, 9.557, 6.346], [9.261, 8.579, 11.316], [9.77, 0.587, 6.839], [8.806, 3.42, 22.21], [1.813, 8.671, 22.217], [7.056, 10.085, 22.695], [3.556, 1.025, 24.224], [1.909, 4.735, 18.69], [5.274, 8.617, 16.13], [2.016, 3.329, 20.073], [5.308, 2.172, 23.798], [4.313, 2.808, 15.076], [3.272, 7.504, 19.719], [3.561, 8.716, 24.175], [0.104, 0.88, 17.634], [6.92, 8.099, 17.082], [1.809, 5.949, 22.407], [7.059, 6.276, 24.219], [8.714, 7.07, 18.827], [7.058, 4.835, 22.694], [1.808, 3.422, 22.213], [1.277, 1.829, 19.057], [5.311, 3.418, 22.211], [3.557, 10.084, 22.699], [4.377, 6.876, 16.796], [8.808, 8.669, 22.213], [7.018, 6.315, 17.943], [0.059, 6.276, 24.222], [5.306, 0.698, 22.41], [7.058, 1.026, 24.22], [10.222, 9.984, 16.131], [10.417, 5.741, 18.769], [10.315, 5.085, 16.761], [8.807, 2.173, 23.795], [3.559, 3.467, 24.169], [3.789, 2.326, 19.736], [1.81, 7.42, 23.799], [1.808, 0.699, 22.409], [0.057, 1.027, 24.222], [3.56, 6.274, 24.22], [1.628, 6.773, 17.422], [8.515, 4.666, 18.516], [5.084, 4.535, 18.258], [0.058, 10.086, 22.698], [3.558, 4.835, 22.693], [9.062, 8.676, 20.014], [6.687, 1.878, 16.824], [5.323, 3.616, 20.026], [3.602, 5.964, 18.49], [7.057, 4.642, 20.62], [9.06, 2.1, 18.442], [6.822, 2.175, 19.91], [5.309, 7.421, 23.795], [1.808, 2.172, 23.797], [0.057, 8.717, 24.173], [5.118, 8.577, 20.086], [1.639, 9.681, 18.294], [3.497, 9.916, 20.564], [8.808, 0.696, 22.407], [1.764, 8.794, 20.102], [5.306, 8.67, 22.21], [5.659, 1.35, 15.239], [7.094, 9.438, 20.426], [5.309, 5.947, 22.405], [5.166, 9.637, 18.434], [7.056, 8.718, 24.17], [1.982, 1.069, 16.494], [7.058, 3.469, 24.171], [5.614, 6.821, 19.315], [0.055, 3.468, 24.168], [0.058, 4.836, 22.695], [8.809, 7.421, 23.798], [8.809, 5.948, 22.408], [0.097, 9.872, 20.669], [8.53, 3.345, 20.031], [0.349, 7.339, 19.974], [3.384, 0.695, 18.253], [6.056, 7.404, 14.557], [4.581, 0.099, 16.28], [7.157, 0.444, 18.498], [10.423, 7.689, 12.988], [9.501, 0.45, 14.36], [6.485, 4.223, 13.438], [5.158, 5.148, 15.045], [3.63, 4.762, 20.576], [1.594, 8.858, 16.114], [10.189, 2.078, 15.944], [6.969, 5.179, 16.268], [-0.041, 4.366, 20.387], [7.722, 2.08, 14.457], [8.457, 3.418, 16.536], [1.925, 2.668, 14.965], [6.406, 9.884, 14.6], [1.306, 9.502, 13.591], [2.213, 4.814, 15.587]]}, "notes_on_the_results": {"known_limit": "Where our DFT code holds a lanthanide's 4f shell in the core, it uses pslibrary's PAW files with an added f projector. That projector was set by agreement with VASP, so a repeat in VASP isn't wholly independent. "}, "run_times": ["melt and quench of 2 cells with the learned potential PET-MAD, 64 runs (164 atoms): 2,172 to 5,386 s each on 4 vCPUs (AMD EPYC, Intel Xeon).", "r²SCAN relaxation in our DFT code, 128 runs (164 atoms): 154 to 1,190 s each on 16 vCPUs (AMD EPYC, Intel Xeon).", "HSE06 single point in our DFT code, 4 runs (164 atoms): 457 to 624 s each on 16 vCPUs (AMD EPYC)."]}